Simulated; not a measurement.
{"material": "amorphous Ge₄₈Se₃₇Te₁₅", "family": "selector and phase-change alloys", "design": {"base": "Ge", "second": "Te", "second_percent": 15, "third": "Se", "third_percent": 37, "fourth": null, "fourth_percent": 0}, "nominal_atomic_percent": {"Ge": 48.0, "Se": 37.0, "Te": 15.0}, "method": "One cell of this glass, which learned potentials quenched from the melt and DFT then relaxed. One cell's values scatter about the glass's. The melts were cooled under a load, which was chosen to bring six trial glasses near their measured densities. So fast a quench leaves more disorder than a real glass has, and the composition may really crystallise or unmix. The cells were relaxed in r²SCAN+rVV10 at one k-point, without spin, first by VASP and then more tightly by our DFT code, which moved this cell's atoms by up to 0.62 Å. The density, the neighbours, the spectrum and HSE06's levels are our DFT code's, of the cells as it left them. The moduli, the formation energy and any dielectric constant are VASP's, of the cells as VASP had left them. A cell counts as relaxed if no force is over 0.15 eV/Å. A learned potential proposes how the ions follow a strain or a field, and directions in which it slides are pinned. That can leave one cell's modulus a fifth too high. The moduli are Voigt's averages, an upper bound. Neighbours are counted within 0.4 Å of the sum of their covalent radii but not across four-membered rings, and their means are over the atoms. The mean bond length averages each kind of bond's median. The formation energy is from the elements' crystals and molecules, whose runs had their own cutoff and k-meshes, with no correction. The electrons' responses are plain r²SCAN's. The spectrum is our DFT code's, of independent electrons on a 2×2×2 mesh, with the empty bands raised by HSE06's shift. Tauc's line is fitted where α is 100,000 to 400,000 per cm. The index is at 1550 nm, from that spectrum alone. The index leaves out the defects' absorption, below the Tauc gap or under 0.25 eV in r²SCAN. A nearly gapless cell's index can be a fifth from the others'. In plain r²SCAN this cell's gap is 0.44 eV at Γ, but 0.22 eV on the spectrum's mesh, so a gap at Γ overstates its band gap.", "check_against_measurements": {"summary": "Against measurements on chalcogenide films and glasses, this method's mean error, and its root-mean-square error in a change, were: density 3% low and 4% (32 cases, and 1 with no value); Young's modulus 14% low and 20% (32 cases); index 7% high and 11% (18 cases); dielectric constant κ 4% high and 24% (8 cases, and 2 with no value); Tauc gap 22% low and 29% (27 cases). Over amorphous materials of all sorts, they were 1% high and 2% for 50 bond lengths, and 1% high and 13% for 53 coordination numbers. Between like materials the Tauc gap did no better than predicting no change. There were too few cases to judge dielectric constant κ. No formation energy or thermal conductivity was compared. The check didn't have our DFT code's relaxation, spectra and levels, so the errors with those are untested.", "properties": {"density": {"bar": "met", "least_change_taken_as_resolved": "10%"}, "Young's modulus": {"bar": "missed, with an error in a change of 20%, against a bar of 13% and 44% for predicting no change", "least_change_taken_as_resolved": "22%"}, "refractive index": {"bar": "missed, with an error in a change of 11%, against a bar of 3.5% and 22% for predicting no change", "least_change_taken_as_resolved": "13%"}, "mean bond length": {"bar": "missed, with an error in a change of 2.7% among films, against a bar of 2% and 22% for predicting no change", "least_change_taken_as_resolved": "4%"}, "mean coordination number": {"bar": "missed, with an error in a change of 13% (15% among films), against a bar of 10% and 69% for predicting no change", "least_change_taken_as_resolved": "17%"}}, "failed": {"Tauc gap, between like materials": "an error in a change of 29%, against a bar of 9% and 24% for predicting no change"}}, "atoms_in_the_cell": {"Ge": 48, "Se": 37, "Te": 15}, "density_g_per_cm3": 5.019, "mean_coordination": 2.98, "mean_bond_length_angstrom": 2.581, "formation_energy_ev_per_atom": -0.07, "refractive_index": 3.846, "tauc_gap_ev": 0.567, "hse06_gap_between_levels_at_gamma_ev": 0.623, "failures": ["It gave no elastic constants. They came out unstable, which this method's noise can cause.", "It gave no response to a field. As VASP had left it, its gap in r²SCAN is under 0.25 eV on the spectrum's finer mesh, which is too narrow for a finite field, and its response is left out."], "structure_from_the_learned_potential": {"cubic_cell_side_angstrom": 14.037, "positions_angstrom": {"Ge": [[5.135, 2.335, 10.143], [8.698, 6.57, 5.846], [9.097, 7.72, 2.079], [7.057, 2.489, 6.847], [13.514, 5.727, 11.957], [3.023, 6.301, 1.101], [8.36, 10.183, 6.732], [12.87, 11.493, 13.572], [9.577, 2.603, 7.102], [4.648, 2.586, 2.183], [8.506, 0.876, 3.238], [5.148, 9.305, 1.589], [2.059, 0.997, 7.999], [4.758, 9.603, 5.214], [10.199, 5.054, 7.428], [7.771, 11.189, 1.499], [1.425, 2.945, 1.371], [13.097, 9.149, 12.52], [10.269, 8.605, 9.21], [10.809, 4.765, 0.671], [10.325, 1.553, 4.927], [2.518, 8.282, 12.782], [0.184, 0.508, 12.754], [5.149, 13.041, 5.631], [6.836, 6.116, 2.177], [7.775, 4.48, 12.797], [0.331, 13.703, 2.313], [5.573, 4.44, 7.298], [5.196, 10.511, 12.063], [2.907, 13.268, 11.508], [6.562, 7.536, 11.902], [12.681, 5.646, 7.631], [13.135, 5.753, 0.355], [2.273, 11.625, 6.96], [7.699, 1.081, 0.686], [3.523, 7.511, 4.469], [11.761, 7.406, 11.148], [10.553, 11.531, 4.202], [0.18, 4.077, 8.735], [4.401, 0.787, 13.203], [11.293, 11.944, 7.98], [10.739, 3.269, 10.642], [2.191, 6.259, 6.232], [10.752, 0.134, 0.542], [8.247, 11.511, 10.156], [1.928, 11.854, 3.749], [2.553, 5.0, 9.336], [10.335, 4.709, 3.155]], "Se": [[5.535, 7.168, 0.172], [1.824, 5.912, 11.69], [6.294, 6.562, 6.666], [13.434, 1.862, 0.695], [5.42, 0.18, 1.337], [13.469, 8.134, 0.661], [9.868, 9.927, 1.491], [3.286, 4.019, 6.566], [1.004, 12.54, 0.136], [9.783, 5.281, 9.802], [0.634, 5.079, 2.12], [1.124, 10.231, 5.448], [10.701, 10.772, 10.311], [2.553, 7.258, 8.297], [2.624, 13.578, 5.509], [13.948, 5.876, 5.582], [11.097, 6.948, 3.339], [11.928, 13.459, 12.386], [13.891, 2.056, 7.597], [2.602, 8.458, 2.451], [5.108, 12.386, 10.648], [13.187, 3.479, 10.993], [3.938, 10.758, 14.034], [8.287, 12.552, 3.709], [5.725, 4.575, 9.694], [1.118, 9.793, 11.478], [4.343, 8.533, 10.973], [8.68, 12.902, 13.9], [7.294, 3.942, 1.102], [2.411, 1.839, 3.17], [6.375, 1.819, 12.122], [4.436, 11.42, 3.6], [4.438, 10.653, 7.402], [7.434, 9.866, 12.502], [8.253, 4.616, 4.344], [11.879, 3.2, 4.111], [10.023, 3.017, 12.971]], "Te": [[4.478, 5.286, 3.35], [12.099, 12.197, 1.997], [1.065, 12.635, 8.984], [10.874, 9.479, 6.606], [9.544, 6.746, 13.568], [7.343, 9.227, 8.919], [12.013, 13.636, 5.295], [10.119, 1.132, 9.215], [7.277, 9.268, 4.53], [8.681, 12.695, 7.437], [5.881, 0.672, 8.303], [3.429, 3.323, 13.778], [6.227, 1.546, 4.529], [2.59, 1.923, 10.557], [13.184, 7.914, 8.882]]}}, "structure_relaxed_by_dft": {"cubic_cell_side_angstrom": 14.016, "positions_angstrom": {"Ge": [[5.148, 2.267, 10.138], [8.6, 6.468, 5.446], [9.658, 8.001, 2.036], [7.111, 2.252, 6.845], [13.298, 5.856, 11.759], [2.848, 6.299, 1.242], [7.685, 10.366, 6.735], [0.059, 11.899, 13.45], [9.604, 2.621, 7.075], [4.821, 2.387, 2.091], [8.774, 0.558, 3.325], [4.908, 9.234, 1.53], [2.172, 1.136, 8.02], [5.298, 9.341, 5.679], [10.172, 5.13, 7.262], [8.161, 11.085, 1.601], [1.104, 3.135, 1.49], [12.851, 9.615, 12.382], [9.559, 8.999, 9.671], [10.703, 4.795, 0.541], [10.472, 1.463, 5.003], [2.295, 8.14, 12.787], [0.291, 1.21, 12.796], [5.414, 12.646, 5.935], [6.762, 6.012, 1.957], [7.232, 3.995, 12.728], [0.842, 13.753, 2.855], [5.653, 4.251, 7.233], [4.734, 10.461, 12.21], [1.673, 11.939, 11.24], [6.452, 7.672, 12.02], [12.704, 5.605, 7.483], [12.973, 5.917, 0.169], [2.147, 11.623, 6.793], [7.86, 0.833, 0.778], [3.713, 7.537, 4.622], [11.794, 7.755, 10.828], [11.399, 11.488, 4.213], [0.217, 4.128, 8.745], [4.185, 0.597, 13.241], [11.309, 11.37, 7.75], [10.557, 3.471, 10.605], [2.261, 6.237, 6.246], [11.054, 0.14, 0.466], [8.374, 12.371, 9.975], [2.497, 11.77, 3.567], [2.567, 5.013, 9.389], [10.369, 4.562, 3.041]], "Se": [[5.233, 6.992, 0.107], [1.661, 5.836, 11.698], [6.419, 6.422, 6.703], [13.076, 2.39, 0.56], [5.528, 13.976, 1.316], [13.365, 8.262, 0.432], [10.337, 10.024, 1.082], [3.319, 3.926, 6.634], [1.619, 13.787, 0.44], [9.753, 5.5, 9.668], [0.347, 5.331, 2.086], [1.0, 10.468, 5.112], [10.673, 11.152, 10.257], [2.311, 7.278, 8.315], [3.009, 13.491, 5.484], [0.017, 5.833, 5.492], [11.272, 6.79, 3.361], [12.413, 13.544, 12.389], [13.951, 2.121, 7.575], [2.631, 8.482, 2.637], [4.109, 12.28, 10.845], [12.991, 3.576, 10.924], [3.338, 10.62, 0.069], [9.015, 12.198, 3.818], [5.942, 4.438, 9.617], [1.055, 9.505, 11.018], [4.202, 8.423, 11.035], [8.983, 12.789, 13.877], [6.919, 3.537, 1.112], [1.624, 2.05, 3.484], [6.388, 1.651, 12.098], [5.134, 11.085, 3.937], [4.058, 10.471, 7.565], [6.983, 10.061, 12.781], [8.27, 4.32, 4.137], [11.942, 3.113, 4.033], [9.794, 3.071, 12.933]], "Te": [[4.468, 5.317, 3.387], [12.581, 12.423, 1.922], [0.769, 12.713, 8.778], [10.057, 8.915, 6.961], [9.102, 6.706, 13.818], [7.003, 9.998, 9.272], [12.271, 13.672, 5.56], [10.162, 1.254, 9.276], [7.572, 8.482, 3.485], [9.0, 12.804, 7.319], [5.991, 0.471, 8.444], [3.259, 3.317, 13.952], [6.443, 1.069, 4.59], [2.606, 1.929, 10.601], [12.945, 8.04, 8.498]]}}, "structure_as_vasp_had_left_it": {"cubic_cell_side_angstrom": 14.004, "positions_angstrom": {"Ge": [[5.118, 2.29, 10.184], [8.575, 6.594, 5.546], [9.62, 8.037, 2.003], [7.071, 2.306, 6.876], [13.368, 5.82, 11.741], [2.904, 6.259, 1.186], [7.632, 10.686, 6.47], [13.984, 11.899, 13.275], [9.565, 2.673, 7.17], [4.672, 2.428, 2.292], [8.694, 0.702, 3.336], [4.937, 9.242, 1.479], [2.131, 1.128, 8.031], [5.184, 9.253, 5.547], [10.107, 5.19, 7.391], [7.974, 11.177, 1.453], [1.309, 3.075, 1.618], [12.924, 9.517, 12.403], [9.608, 9.038, 9.272], [10.796, 4.741, 0.652], [10.408, 1.527, 5.055], [2.429, 8.012, 12.728], [0.334, 1.216, 12.972], [5.305, 12.524, 6.027], [6.852, 6.031, 1.927], [7.454, 4.057, 12.779], [0.625, 13.628, 2.71], [5.617, 4.306, 7.249], [4.766, 10.429, 12.079], [1.657, 11.745, 11.198], [6.575, 7.693, 11.956], [12.627, 5.606, 7.515], [13.095, 5.794, 0.199], [2.033, 11.564, 6.877], [7.778, 0.959, 0.811], [3.581, 7.511, 4.542], [11.509, 7.636, 10.713], [11.188, 11.437, 4.187], [0.212, 4.119, 8.715], [4.266, 0.622, 13.265], [11.338, 11.663, 7.781], [10.72, 3.4, 10.751], [2.178, 6.21, 6.183], [11.138, 13.905, 0.699], [8.27, 12.237, 9.977], [2.329, 11.834, 3.709], [2.594, 4.98, 9.298], [10.396, 4.649, 3.144]], "Se": [[5.339, 7.007, 0.052], [1.76, 5.754, 11.655], [6.371, 6.501, 6.766], [13.211, 2.156, 0.981], [5.488, 0.01, 1.407], [13.394, 8.181, 0.47], [10.07, 10.034, 0.848], [3.312, 3.911, 6.575], [1.643, 13.508, 0.384], [9.912, 5.522, 9.918], [0.521, 5.294, 2.156], [0.915, 10.399, 5.158], [10.584, 11.089, 10.263], [2.398, 7.261, 8.231], [2.849, 13.472, 5.604], [13.917, 5.842, 5.491], [11.274, 6.905, 3.387], [12.365, 13.625, 12.448], [13.92, 2.123, 7.509], [2.614, 8.471, 2.523], [4.033, 12.202, 10.706], [13.138, 3.462, 10.97], [3.378, 10.572, 13.962], [8.889, 12.291, 3.708], [5.895, 4.472, 9.643], [1.069, 9.32, 10.987], [4.291, 8.345, 10.948], [8.96, 12.88, 13.844], [7.042, 3.591, 1.114], [2.235, 2.0, 3.448], [6.387, 1.698, 12.136], [4.827, 11.112, 3.868], [4.039, 10.449, 7.51], [7.033, 10.143, 12.616], [8.289, 4.435, 4.248], [11.941, 3.193, 4.197], [9.952, 2.965, 13.056]], "Te": [[4.562, 5.352, 3.366], [12.662, 11.863, 1.822], [0.65, 12.692, 8.851], [10.134, 9.397, 6.58], [9.212, 6.624, 13.798], [7.007, 9.924, 9.002], [12.196, 13.632, 5.42], [10.073, 1.275, 9.371], [7.543, 8.526, 3.518], [8.967, 12.988, 7.376], [5.929, 0.51, 8.458], [3.323, 3.294, 13.926], [6.366, 1.111, 4.643], [2.56, 1.954, 10.601], [12.826, 8.055, 8.461]]}}, "electronic_dielectric_constant": null, "run_times": ["melt and quench on a learned NEP in LAMMPS, and an anneal on PET-MAD-S 1.6, 6 runs (100 atoms): 963 to 1,254 s each on 4 vCPUs (AMD EPYC).", "r²SCAN+rVV10 relaxation in our DFT code, 6 runs (100 atoms): 71 to 181 s each on 8 vCPUs (AMD EPYC, Intel Xeon).", "r²SCAN optical spectrum and HSE06 levels in our DFT code, 6 runs (100 atoms): 108 to 137 s each on 16 vCPUs (AMD EPYC)."]}